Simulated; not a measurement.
{"formula": "TaV2Mn3", "space_group": "P4/mmm", "property": "magnetic ground state among collinear orders", "method": {"name": "r²SCAN", "program": "dft", "known_error": "On metals of V to Ni other than oxides and halides in our tests, it told rightly whether a magnet has a net moment or is an antiferromagnet in 82 of 96, made strong magnets' net moments 14% too large on average, and gave moments to 13 of 22 that have no magnetic order. Its competing phases and elements may have used any of our builds. Put on one zero, their energies agreed within 0.13 meV per atom in nine of ten, but about one magnetic run in fifty ended in another state."}, "notes": ["The moments are spins alone, and a site's is that within a sphere whose radius is about 0.4 of its atom's shortest bond.", "A label such as Mn1 counts that element's sites, in the structure's order.", "The values with spin–orbit coupling rest on a further run, with no atom moved and the spins started along c. All the others leave it out.", "Plain r²SCAN's moments in the antiferromagnetic metals that we tested were about right where the measured ones are large, but 1 to 2 μB too high where those are about 2 μB or less. Plain r²SCAN also gives moments, small or large, to many metals that have no magnetic order.", "r²SCAN's large moments on V made several metals' volumes over 5% too large in our tests."], "caution": "Some of these results are doubtful; see the notes after them.", "values": {"magnetic_order": "antiferromagnetic", "kind_of_order_is_decided_in_this_method": true, "net_moment_μB_per_formula_unit": 0.0, "site_moments_μB": {"V": [1.95, -1.95], "Mn1": [2.76, -2.76], "Mn2": [2.76, -2.76]}, "with_spin_orbit": {"sizes_of_spin_moments_μB": {"V": 1.95, "Mn": 2.76}}, "without_it_on_the_same_k_points": {"sizes_of_spin_moments_μB": {"V": 1.96, "Mn": 2.76}}, "list_of_orders": [{"order": "the ground state's order (spins opposed in all of the Mn2–V pairs at 2.54 Å and all of the Mn2–Mn2 pairs at 3.65 Å)", "energy_meV_per_magnetic_atom": -45}, {"order": "Mn opposed to V (spins opposed in all of the Mn2–V pairs at 2.54 Å and none of the Mn2–Mn2 pairs at 3.65 Å)", "energy_meV_per_magnetic_atom": 0}]}, "structure": {"cell": {"a": 2.955, "c": 9.58}, "sites": [["Ta", "1a", 0, 0, 0], ["V", "2g", 0, 0, 0.3415], ["Mn", "1d", 0.5, 0.5, 0.5], ["Mn", "2h", 0.5, 0.5, 0.1905]], "relaxed_in": "r²SCAN", "starting_structure": "a calculated one from the Alexandria database"}, "ground_state": {"method": "r²SCAN", "program": "dft", "energy_above_hull_meV_per_atom": 40}, "notes_on_the_results": {"notes": ["By their coarse meshes of k-points, the list's energies can be several meV off.", "Spins are opposed in all of the Mn2–V pairs at 2.54 Å and in all of the Mn1–V pairs at 2.58 Å. The spins form alternating (001) layers, 1.4 to 3.6 Å apart.", "This is the lowest state found from 49 collinear starts. The list's distances and energies, per V or Mn atom, are from rougher runs with fewer k-points, on one structure close to the final one. With the two compared states relaxed and with the full k-points, this state lies 32 meV per V or Mn atom below the state that parallel spins led to. Some spins of a parallel start turned over by themselves, so there is no relaxed parallel state to compare with."]}}